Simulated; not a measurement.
{"formula": "Lu2Au", "space_group": "Pnma", "property": "electric field gradients and quadrupole couplings", "method": {"name": "r²SCAN", "program": "dft", "known_error": "These runs use's own PAW data, which differ from the ground state's."}, "notes": ["The gradients are for atoms at rest. Vzz is the tensor's principal value of largest size. A coupling is the size of eQVzz/h, for the isotope's tabulated quadrupole moment Q (Stone, IAEA, INDC(NDS)-0833, 2021). A site's number counts its element's sites in the structure's order.", "Spin–orbit coupling is left out, which can move the gradients at and beside Lu and Au. In our tests it moved some heavy elements' by next to nothing, and Bi's in Bi₂Se₃ by over half."], "caution": "Some of these results are doubtful; see the notes after them.", "values": {"sites": {"Lu1": {"Vzz_1e21_V_per_m2": -6.77, "asymmetry": 0.05, "isotope": "175Lu", "quadrupole_coupling_size_MHz": 572, "highest_NQR_line_MHz": 122}, "Lu2": {"Vzz_1e21_V_per_m2": 10.6, "asymmetry": 0.4, "isotope": "175Lu", "quadrupole_coupling_size_MHz": 895, "highest_NQR_line_MHz": 189}, "Au": {"Vzz_1e21_V_per_m2": 20.8, "asymmetry": 0.88, "Vzz_axis": "towards a neighbouring Lu", "isotope": "197Au", "quadrupole_coupling_size_MHz": 275, "highest_NQR_line_MHz": 154}}}, "structure": {"cell": {"a": 6.925, "b": 4.835, "c": 8.674}, "sites": [["Lu", "4c", 0.0153, 0.25, 0.1779], ["Lu", "4c", 0.1483, 0.25, 0.5784], ["Au", "4c", 0.2429, 0.25, 0.9007]], "relaxed_in": "r²SCAN", "starting_structure": "a calculated one from the Materials Project"}, "ground_state": {"method": "r²SCAN", "program": "dft", "energy_above_hull_meV_per_atom": 0, "magnetic_order": "none"}, "notes_on_the_results": {"notes": ["By Löwdin's projections in the DFT code, Au's d orbitals hold 9.46 electrons, and dxy + dx²−y² − (dxz + dyz)/2 − dz² is −0.01, with z along the axis of Vzz. These counts move charge from anions to cations, so they compare only between sites with like neighbours, and to about 0.03 electron. A positive imbalance makes Vzz more positive, but uneven p orbitals, which aren't counted, often outweigh it.", "The gradient at Au is less sure than the known error says. Those of linear gold(I) were 11 to 38% too small, and those of square-planar gold(III) up to 1.9 mm/s off, most of all where the measured one is near zero.", "At Lu1 and Lu2, a coarser mesh of k-points may change the gradient by up to a quarter, or by 0.04 × 10²¹ V/m² where it is small.", "Where the asymmetry is near 1, Vzz's sign and axis say little."]}, "run_times": {"this_property": ["r²SCAN single point with electric field gradients (12 atoms, 660 k-points): 51 s on 4 vCPUs (AMD EPYC).", "r²SCAN single point with electric field gradients on a coarser k-mesh as a check (12 atoms, 280 k-points): 98 s on 4 vCPUs (Intel Xeon).", "r²SCAN single point (12 atoms, 280 k-points): 86 s on 4 vCPUs (AMD EPYC).", "Together these used 16 vCPU-minutes."]}}